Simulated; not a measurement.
{"formula": "Y3ScO6", "space_group": "R-3", "property": "core-level binding energy in X-ray photoemission", "of": {"line": "O 1s"}, "method": {"name": "HSE06 without the valence electrons' spin–orbit coupling, with a core electron taken out of one atom in a supercell of 40 atoms, and the valence electrons relaxed (ΔSCF)", "program": "dft", "known_error": "In our tests without moments, this calculation in HSE06 missed 25 measured lines of B to Ti by 0.45 eV on average, mostly on the low side."}, "notes": ["The hole leaves the supercell charged. The DFT code adds 0.65 eV for its periodic images, with the electrons' permittivity of 3.8 to 3.9 that it gives in r²SCAN.", "Counted from the valence band's top, an energy tells as much of that top as of the atom's charge, and a spectrum that is counted from the Fermi level would lie higher.", "The sites of O are numbered as the structure lists them, and a value without a site is the mean over its atoms.", "The energies are the calculation's own, with no measured line to set their scale. In the supercell, the DFT code's search for a lower state of the electrons was off. Satellites, vibrations and surfaces are left out.", "The remaining notes are on the crystal's structure and ground state.", "The gap in r²SCAN is typically 20 to 30% too narrow, by our tests."], "structure": {"cell": {"a": 9.444, "c": 10.956}, "sites": [["Y", "18f", 0.0412, 0.267, 0.2058], ["Sc", "3a", 0, 0, 0], ["Sc", "3b", 0, 0, 0.5], ["O", "18f", 0.0278, 0.1856, 0.8797], ["O", "18f", 0.0274, 0.2092, 0.4033]], "relaxed_in": "r²SCAN", "starting_structure": "a calculated one from the Materials Cloud three-dimensional crystals database, as copied in the data set Massive Atomic Diversity"}, "values": {"binding_energy_from_the_valence_band_top_eV": 525.96, "binding_energy_from_the_valence_band_top_by_site_eV": {"O1": 525.97, "O2": 525.94}, "counted_from": "the valence band's top"}, "ground_state": {"method": "r²SCAN", "program": "dft", "energy_above_hull_meV_per_atom": 0, "magnetic_order": "none"}, "notes_on_the_results": {"notes": ["The same calculation in plain r²SCAN gives a mean of 527.38 eV. Part of that difference is the core's own, and alike in all of the element's crystals."]}, "run_times": {"this_property": ["HSE06 single point (20 atoms, 18 k-points): 13 s on 16 vCPUs (AMD EPYC).", "r²SCAN DFPT permittivity and Born charges with their ground state (20 atoms, 54 k-points, 54-point k-mesh for the density and further k-points of its own for the field's response): 11 s on 16 vCPUs (AMD EPYC).", "pydefect, image-charge correction: 1 s on 4 vCPUs (Intel Xeon).", "HSE06 ΔSCF core-level binding energy from a ground state and a spin-polarised core-hole run, 2 runs (40 atoms, 9 k-points): 9.0 min each on 16 vCPUs (AMD EPYC).", "r²SCAN single point (20 atoms, 18 k-points): 7 s on 4 vCPUs (AMD EPYC).", "r²SCAN ΔSCF core-level binding energy from a ground state and a spin-polarised core-hole run, 2 runs (40 atoms, 9 k-points): 32 to 38 s each on 16 vCPUs (AMD EPYC).", "Together these used 5.2 vCPU-hours."]}}